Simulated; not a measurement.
{"reaction": "[Pb(OH)2]2 → 2 Pb(OH)2", "what": "Splitting the dimer of dihydroxolead, in the gas", "ligands": {"OH": "hydroxo"}, "about": "Each species is calculated as one uncharged molecule in vacuum, in its lowest form found, whatever its form in a real solid, liquid or vapour. Molecules are chosen to fill series, and some have never been made.", "series": ["Splitting the dimer of M(OH)2, in the gas", "Splitting the dimer of PbZ2, in the gas"], "method": {"program": "The DFT code, in Gaussian basis sets, with all electrons and scalar relativity (X2C).", "structures": "Shapes, conformers and spins were searched with the learned potential OrbMol-v2. The lowest few of each spin were then relaxed in PBE0-D3(BJ), which also gave the harmonic vibrations. That used x2c-TZVPPall on C and H, and the energies' basis on other atoms.", "energies": "Single points on those structures, each with a search for lower electronic states, in x2c-TZVPPall (quadruple zeta from K on) with added diffuse functions, and with no counterpoise correction. Open shells are unrestricted, and so is a singlet where that lowers it. Each species has the spin that is lowest in ωB97M-V, which is the main method. ωB97M(2) is a double hybrid.", "CCSD(T)": "On restricted Hartree–Fock orbitals, in x2c-TZVPPall, plus MP2's change on going to x2c-QZVPPall with added diffuse functions. Hf to Hg instead have cc-pwCVTZ-PP and cc-pwCVQZ-PP, with core potentials. The valence is correlated, with any shells just under it, and the rest is frozen. It isn't extrapolated to a complete basis.", "thermal_terms": "An ideal gas at 1 bar, of rigid rotors with PBE0-D3(BJ)'s unscaled harmonic vibrations. The entropy of modes under about 100 cm⁻¹ is damped by Grimme's formula. Only one conformer counts, so entropies and free energies of floppy molecules are rough. All the methods share these terms, and the spin–orbit shift.", "charges_and_bond_orders": "Intrinsic charges and spin populations come from the DFT code's own form of intrinsic atomic orbitals, and bond orders are Wiberg–Mayer indices in similar orbitals.", "spin_orbit_coupling": "Its shift is that of self-consistent two-component PBE0, in a triple-zeta basis with spin–orbit core potentials on heavy atoms. A light degenerate radical has its first-order lowering instead, and a free F, Cl or Br atom has its hydride's shift plus that lowering (an atom's from the DFT code's built-in PBE atom)."}, "check_against_measurements": "This reaction counts as unchecked, as the check had too few cases like it. On 20 measured enthalpies of splitting dimers (halides of Li, Na, K, Al, Ga, In, Sn and Fe, and Al2Me6), ωB97M-V is off by a mean of 5 kJ/mol (3.1%), and passes the marks that were set beforehand.", "check_of_the_search": "Of 139 random reactions that were searched again, with 2.5 times the effort and other random starts, 0 of 263 species and 2 of 32 saddles came out over 4 kJ/mol lower. The largest fall in a barrier was 41 kJ/mol (13%). The reaction enthalpies moved by a mean of 0.1 kJ/mol (0.04%). That leaves out 1 whose repeat hadn't ended.", "products_less_reactants": {"enthalpy_at_298_K_kJ_per_mol": {"ωB97M-V": 168.7, "PBE0-D3(BJ)": 161.6, "r²SCAN-D4": 168.3, "ωB97M(2)": 166.3, "CCSD(T)": 167.6}, "agreement": "The 5 values agree on its sign. They span 7 kJ/mol, or 4% of ωB97M-V's.", "its_parts_kJ_per_mol": {"ωB97M-V electronic energy": 181.6, "spin–orbit shift": -6.4, "PBE0-D3(BJ) zero-point energy": -6.3, "heating to 298 K": -0.2}, "PBE0-D3(BJ)_entropy_at_298_K_J_per_mol_K": 179, "ωB97M-V_Gibbs_energy_at_1_bar_kJ_per_mol": {"298 K": 115, "500 K": 77, "700 K": 40}, "D3(BJ)_dispersion's_part_of_PBE0's_value_kJ_per_mol": 14.0}, "ceilings_on_the_rate": {"method": "A rough ceiling, as no path was searched: the equilibrium constant, times the rate at which the two products would rejoin if every collision of hard spheres 5 Å across did so, and at most kT/h. A barrier to rejoining, a change of spin or the need to line up makes the real rate lower, perhaps by powers of ten. It's the forward rate alone, in the high-pressure limit, so a small molecule at a reactor's pressure can be far slower, and a surface far faster. The rates aren't checked against measurements, and an error of 10 kJ/mol changes one 8-fold at 300 °C. The methods share their entropies, whose error can be tenfold too, and isn't in the spread.", "200 °C": {"log10_of_the_rate_per_s": {"ωB97M-V": 0.2, "PBE0-D3(BJ)": 0.9, "r²SCAN-D4": 0.2, "ωB97M(2)": 0.4, "CCSD(T)": 0.3}, "spread_across_methods_in_powers_of_ten": 0.8, "in_ωB97M-V": {"set_by": "the products' parting", "ΔH_kJ_per_mol": 166, "log10_of_the_prefactor_of_exp(−ΔH/RT)_per_s": 18.5}}, "300 °C": {"log10_of_the_rate_per_s": {"ωB97M-V": 3.4, "PBE0-D3(BJ)": 4.1, "r²SCAN-D4": 3.4, "ωB97M(2)": 3.6, "CCSD(T)": 3.5}, "spread_across_methods_in_powers_of_ten": 0.6, "in_ωB97M-V": {"set_by": "the products' parting", "ΔH_kJ_per_mol": 165, "log10_of_the_prefactor_of_exp(−ΔH/RT)_per_s": 18.5}}, "400 °C": {"log10_of_the_rate_per_s": {"ωB97M-V": 5.7, "PBE0-D3(BJ)": 6.2, "r²SCAN-D4": 5.7, "ωB97M(2)": 5.9, "CCSD(T)": 5.8}, "spread_across_methods_in_powers_of_ten": 0.6, "in_ωB97M-V": {"set_by": "the products' parting", "ΔH_kJ_per_mol": 164, "log10_of_the_prefactor_of_exp(−ΔH/RT)_per_s": 18.4}}}, "species": [{"species": "[Pb(OH)2]2", "name": "dihydroxolead dimer", "formula": "H4O4Pb2", "spin": "singlet", "starts_relaxed": {"by the learned potential": 68, "by DFT, until clearly higher": 4}, "in_PBE0-D3(BJ)": {"bonds_to_the_centre": [{"ligand": "OH", "count": 2, "binds": "bridging", "distances_Å": {"Pb–O": [2.255, 2.313]}, "sum_of_those_bonds'_orders": 0.92, "ligand's_intrinsic_charge_e": -0.46}, {"ligand": "OH", "count": 1, "distances_Å": {"Pb–O": 2.127}, "bond_order": 0.72, "relaxed_force_constant_N_per_m": 206, "ligand's_intrinsic_charge_e": -0.52}, {"ligand": "OH", "count": 1, "distances_Å": {"Pb–O": 2.079}, "bond_order": 0.83, "relaxed_force_constant_N_per_m": 244, "ligand's_intrinsic_charge_e": -0.53}], "angles_degrees": {"O–Pb–O": [77, 86]}, "distance_between_the_centres_Å": 3.57, "bond_order_between_the_centres": 0.05, "centre's_charge_e": {"intrinsic": 0.99, "Bader": 1.29}, "dipole_moment_D": 3.32, "highest_filled_level_eV": -7.24, "orbital_gap_eV": 5.85, "zero_point_energy_kJ_per_mol": 140.8, "entropy_at_298_K_J_per_mol_K": 437, "strongest_harmonic_infrared_bands_[cm⁻¹,km/mol]": [[389, 130], [456, 217], [558, 136], [3722, 165], [3843, 93]], "atoms_Å": "Pb 0.000 0.000 0.000; O 1.871 0.790 -0.979; H 2.610 0.298 -0.607; O 1.183 -0.244 1.750; H 1.029 -1.027 2.280; Pb 2.035 2.932 -0.119; O -0.060 2.190 0.526; H -0.075 2.245 1.487; O 2.879 2.208 1.638; H 2.470 1.369 1.896"}}, {"species": "Pb(OH)2", "name": "dihydroxolead", "formula": "H2O2Pb", "spin": "singlet", "spins_tried": ["singlet", "triplet"], "starts_relaxed": {"by the learned potential": 38, "by DFT, until clearly higher": 8}, "in_PBE0-D3(BJ)": {"bonds_to_the_centre": [{"ligand": "OH", "count": 1, "distances_Å": {"Pb–O": 2.091}, "bond_order": 0.83, "relaxed_force_constant_N_per_m": 248, "ligand's_intrinsic_charge_e": -0.51}, {"ligand": "OH", "count": 1, "distances_Å": {"Pb–O": 2.069}, "bond_order": 0.88, "relaxed_force_constant_N_per_m": 268, "ligand's_intrinsic_charge_e": -0.49}], "angles_degrees": {"O–Pb–O": [91]}, "centre's_charge_e": {"intrinsic": 1.0, "Bader": 1.24}, "dipole_moment_D": 3.48, "highest_filled_level_eV": -7.71, "orbital_gap_eV": 5.63, "zero_point_energy_kJ_per_mol": 67.2, "entropy_at_298_K_J_per_mol_K": 308, "strongest_harmonic_infrared_bands_[cm⁻¹,km/mol]": [[324, 120], [434, 68], [522, 126], [555, 94], [707, 60]], "atoms_Å": "Pb 0.000 0.000 0.000; O 0.757 -1.946 -0.110; H 0.219 -2.578 -0.591; O 1.640 0.601 1.108; H 2.242 -0.137 1.236"}}], "notes_on_the_results": {"remarks": ["The dimer is bridged by 2 OH."]}, "run_times": ["search over shapes, conformers and spins, with the learned potential OrbMol-v2, 2 runs (5 to 10 atoms): 34 to 119 s each on 4 vCPUs (AMD EPYC).", "PBE0-D3(BJ) relaxations and vibrations, in the DFT code (10 atoms): 778 s on 8 vCPUs (AMD EPYC).", "single points in four functionals, with PBE0's charges and bond orders, in the DFT code (10 atoms): 166 s on 8 vCPUs (AMD EPYC).", "PBE0-D3(BJ) relaxations and vibrations, in the DFT code (5 atoms): 480 s on 4 vCPUs (AMD EPYC).", "single points in four functionals, with PBE0's charges and bond orders, in the DFT code (5 atoms): 65 s on 4 vCPUs (AMD EPYC).", "PBE0 single points without and with spin–orbit coupling, in the DFT code, 2 runs (5 to 10 atoms): 7 to 23 s each on 4 vCPUs (AMD EPYC).", "CCSD(T) in a triple-zeta basis, and MP2 in a quadruple-zeta one, in the DFT code (10 atoms): 131 s on 16 vCPUs (AMD EPYC).", "CCSD(T) in a triple-zeta basis, and MP2 in a quadruple-zeta one, in the DFT code (5 atoms): 25 s on 8 vCPUs (AMD EPYC)."]}